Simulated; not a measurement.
{"formula": "AgSn2TeS3", "space_group": "R-3m", "property": "orbital make-up of the electronic states", "method": {"name": "r²SCAN+rVV10, with Löwdin's projections of the states", "program": "our DFT code", "known_error": "In our tests on 61 crystals, our DFT code and VASP agreed within 0.05 eV on a centre and 1 point on a share nine times in ten, but another choice of orbitals often changes a share by 10 to 60% of itself, and typically moves a centre by 0.1 eV, or by 0.3 for an early metal's d and 0.7 for a metal's p."}, "notes": ["Our DFT code projects the states on free atoms' orbitals, made orthogonal by Löwdin's method, and our own script averages over energy, so counts and shares are approximate.", "A shell's centre is the mean energy of the middle 80% of its filled states, over all its element's atoms, and its marks are the means around their 10% and 90% points. Its count includes its share of the bonds, so a formally empty shell has one too.", "Energies are from the valence-band top, and states are counted down to −12 eV, or −17 for Sn 5s, Sn 5p, Te 5s, Te 5p and S 3p. A shell may have gaps between its marks, so its centre is a mean and needn't be a level. Weight in a distant band can pull a mark far out, and the centre too.", "The shares of the highest filled and the lowest empty state are means over any states that are degenerate with them. Those within 0.3 eV can differ, since a flatter band nearby can outweigh that state.", "The rest of the states lies in shells that aren't named, such as most elements' outer s, or in no orbital, as between the atoms. Most metals' empty p shells aren't projected on, so their neighbours' counts and shares take in part of that weight.", "These states are calculated without spin–orbit coupling, which would split Sn 5p and Te 5p.", "The remaining notes are on the crystal's structure and ground state.", "r²SCAN+rVV10 puts Cu's and Ag's filled d levels too high, so such a compound's gap is typically 0.6 to 1.1 eV too narrow, and can close."], "structure": {"cell": {"a": 7.841, "c": 20.267}, "sites": [["Ag", "6c", 0, 0, 0.4261], ["Sn", "3a", 0, 0, 0], ["Sn", "9d", 0.5, 0, 0.5], ["Te", "6c", 0, 0, 0.2597], ["S", "18h", 0.153, 0.847, 0.0982]], "relaxed_in": "r²SCAN+rVV10", "starting_structure": "a calculated one from the Alexandria database"}, "values": {"filled_shells": {"Ag 4d": {"electrons_per_atom": 9.8, "centre_eV": -3.96, "lower_mark_eV": -5.2, "upper_mark_eV": -2.1}, "Sn 5s": {"electrons_per_atom": 1.4, "centre_eV": -7.48, "lower_mark_eV": -12.9, "upper_mark_eV": -2.0}, "Sn 5p": {"electrons_per_atom": 1.9, "centre_eV": null, "lower_mark_eV": null, "upper_mark_eV": -2.4}, "Te 5s": {"electrons_per_atom": 1.8, "centre_eV": -11.09, "lower_mark_eV": -11.5, "upper_mark_eV": -6.8}, "Te 5p": {"electrons_per_atom": 4.3, "centre_eV": -2.44, "lower_mark_eV": -5.4, "upper_mark_eV": -1.1}, "S 3p": {"electrons_per_atom": 4.7, "centre_eV": -3.42, "lower_mark_eV": -6.5, "upper_mark_eV": -1.2}}, "shares_within_0.3_eV_of_the_valence_band_top_percent": {"S 3p": 63, "Sn 5s": 28, "Ag 4d": 4, "Te 5p": 2, "Sn 5p": 1, "the rest": 4}, "shares_within_0.3_eV_of_the_conduction_band_bottom_percent": {"S 3p": 43, "Sn 5s": 31, "Te 5p": 11, "Ag 4d": 5, "Sn 5p": 2, "the rest": 8}, "shares_of_the_highest_filled_state_percent": {"S 3p": 64, "Sn 5s": 29, "Ag 4d": 3, "Te 5p": 1, "the rest": 2}, "shares_of_the_lowest_empty_state_percent": {"Sn 5s": 39, "S 3p": 21, "Te 5p": 20, "Te 5s": 4, "the rest": 16}}, "ground_state": {"method": "r²SCAN+rVV10", "program": "our DFT code", "energy_above_hull_meV_per_atom": 60, "magnetic_order": "none"}, "notes_on_the_results": {"notes": ["Part of Sn 5p lies far down, among the s bands, which pull its lower mark down to −13.6 eV, and can pull its centre too, which comes out at −5.82 eV, so neither is given as a value."]}, "run_times": {"this_property": ["Our DFT code, r²SCAN+rVV10 single point with density of states (14 atoms, 5×5×5 k-mesh, 9×9×9 k-mesh for the density of states): 27 s on 16 vCPUs (AMD EPYC)."]}}